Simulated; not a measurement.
{"formula": "Cu7Mn11O24", "space_group": "P1", "property": "magnetic ground state among collinear orders", "method": {"name": "r²SCAN+U (U = 1.7 eV on Mn)", "program": "dft", "known_error": "On oxides and halides with a U in our tests, it told rightly whether a magnet has a net moment or is an antiferromagnet in 158 of 184, missed measured ordered moments by 0.3 μB on average, and gave an order to 10 of 11 that really have none. Its competing phases and elements may have used any of our builds. Put on one zero, their energies agreed within 0.13 meV per atom in nine of ten, but about one magnetic run in fifty ended in another state."}, "notes": ["The moments are spins alone, and a site's is that within a sphere whose radius is about 0.4 of its atom's shortest bond.", "A label such as Cu1 counts that element's sites, in the structure's order.", "The polarisation is averaged over about 0.1 eV.", "r²SCAN binds monovalent Cu in oxides too weakly against divalent Cu and the metal, by about 0.1 eV for each Cu atom in our test against measurement. So it makes Cu₂O unstable against CuO and Cu, though the real one is stable."], "caution": "Some of these results are doubtful; see the notes after them.", "structure": {"cell": {"a": 5.976, "b": 8.193, "c": 10.138, "alpha": 66.13, "beta": 75.83, "gamma": 89.93}, "sites": [["Cu", "1a", 0, 0, 0], ["Cu", "1a", 0.0934, 0.9619, 0.3251], ["Cu", "1a", 0.2394, 0.3716, 0.9997], ["Cu", "1a", 0.4191, 0.2914, 0.6679], ["Cu", "1a", 0.597, 0.7094, 0.3342], ["Cu", "1a", 0.7616, 0.6292, 0.9975], ["Cu", "1a", 0.9102, 0.0475, 0.6678], ["Mn", "1a", 0.0138, 0.5057, 0.4963], ["Mn", "1a", 0.166, 0.6696, 0.6667], ["Mn", "1a", 0.1836, 0.6701, 0.1614], ["Mn", "1a", 0.3291, 0.8339, 0.834], ["Mn", "1a", 0.3443, 0.3382, 0.3289], ["Mn", "1a", 0.4982, 1.0025, 0.5003], ["Mn", "1a", 0.5009, 1.0017, 0], ["Mn", "1a", 0.6658, 0.6667, 0.6677], ["Mn", "1a", 0.666, 0.1659, 0.1655], ["Mn", "1a", 0.8318, 0.3326, 0.834], ["Mn", "1a", 0.8444, 0.3356, 0.3283], ["O", "1a", 0.0091, 0.7364, 0.5102], ["O", "1a", 0.0311, 0.273, 0.4757], ["O", "1a", 0.0431, 0.7589, -0.005], ["O", "1a", 0.1581, 0.4373, 0.6596], ["O", "1a", 0.186, 0.4293, 0.1749], ["O", "1a", 0.1726, 0.8987, 0.6782], ["O", "1a", 0.1952, 0.9132, 0.1444], ["O", "1a", 0.3364, 0.5751, 0.3204], ["O", "1a", 0.3239, 0.6039, 0.8225], ["O", "1a", 0.3472, 0.0632, 0.8419], ["O", "1a", 0.369, 0.1013, 0.327], ["O", "1a", 0.4804, 0.7624, 0.999], ["O", "1a", 0.4791, 0.7526, 0.5217], ["O", "1a", 0.5016, 0.246, 0.4851], ["O", "1a", 0.506, 0.2309, 0.0089], ["O", "1a", 0.6271, 0.902, 0.6746], ["O", "1a", 0.655, 0.3979, 0.1832], ["O", "1a", 0.653, 0.9388, 0.1582], ["O", "1a", 0.687, 0.4303, 0.6702], ["O", "1a", 0.8044, 0.0853, 0.8553], ["O", "1a", 0.8246, 0.1024, 0.3219], ["O", "1a", 0.8559, 0.5849, 0.8108], ["O", "1a", 0.8821, 0.5802, 0.3228], ["O", "1a", 0.9559, 0.2417, 1.0066]], "relaxed_in": "r²SCAN+U (U = 1.7 eV on Mn)", "starting_structure": "a calculated one from the Materials Project"}, "values": {"magnetic_order": "ferrimagnetic", "kind_of_order_is_decided_in_this_method": false, "net_moment_μB_per_formula_unit": 36.0, "magnetisation_T": 0.96, "site_moments_μB": {"Cu1": -0.67, "Cu2": -0.36, "Cu3": -0.37, "Cu4": -0.44, "Cu5": -0.35, "Cu6": -0.33, "Cu7": -0.32, "Mn1": 3.43, "Mn2": 2.98, "Mn3": 3.05, "Mn4": 2.96, "Mn5": 2.98, "Mn6": 3.44, "Mn7": 2.93, "Mn8": 3.41, "Mn9": 2.97, "Mn10": 3.41, "Mn11": 3.46, "O2": -0.08, "O3": -0.16, "O4": -0.04, "O7": -0.16, "O10": -0.13, "O11": -0.08, "O12": -0.08, "O13": -0.08, "O14": -0.03, "O16": -0.08, "O17": -0.09, "O18": -0.09, "O19": -0.04, "O20": -0.15, "O22": -0.08, "O23": -0.09, "O24": -0.16}, "spin_polarisation_at_fermi_level_percent": 100, "whole_band_gap_of_the_insulating_spin_eV": 2.0, "list_of_orders": [{"order": "the ground state's order (spins opposed in none of the Mn7–Mn9 pairs at 2.86 Å, none of the Mn3–Mn5 pairs at 2.88 Å, none of the Mn1–Mn2 pairs at 2.88 Å, all of the Cu1–Mn10 pairs at 2.89 Å, none of the Mn2–Mn4 pairs at 2.89 Å and none of the Mn5–Mn6 pairs at 2.89 Å)", "energy_meV_per_magnetic_atom": -11.5}, {"order": "parallel spins on Cu1, Mn1, Mn2, Mn3, Mn4, Mn5, Mn6, Mn7, Mn8, Mn9, Mn10 and Mn11 with Cu2, Cu3, Cu4, Cu5, Cu6 and Cu7 opposed", "energy_meV_per_magnetic_atom": 0}, {"order": "spins opposed in none of the Mn7–Mn9 pairs at 2.86 Å, all of the Mn3–Mn5 pairs at 2.88 Å, none of the Mn1–Mn2 pairs at 2.88 Å, all of the Cu1–Mn10 pairs at 2.89 Å, none of the Mn2–Mn4 pairs at 2.89 Å and all of the Mn5–Mn6 pairs at 2.89 Å", "energy_meV_per_magnetic_atom": 3.0}, {"order": "spins opposed in all of the Mn7–Mn9 pairs at 2.86 Å, none of the Mn3–Mn5 pairs at 2.88 Å, none of the Mn1–Mn2 pairs at 2.88 Å, none of the Cu1–Mn10 pairs at 2.89 Å, none of the Mn2–Mn4 pairs at 2.89 Å and none of the Mn5–Mn6 pairs at 2.89 Å", "energy_meV_per_magnetic_atom": 10.7}]}, "ground_state": {"method": "r²SCAN+U", "program": "dft", "energy_above_hull_meV_per_atom": 26}, "notes_on_the_results": {"notes": ["By their coarse meshes of k-points, the list's energies can be several meV off.", "Spins are parallel out to 2.87 Å, and opposed in all of the Cu1–Mn10 pairs at 2.89 Å and in none of the Mn10–Mn8 pairs at 2.90 Å. That leaves out the Cu atoms with smaller moments.", "This is the lowest state found from 49 collinear starts. The list's distances and energies, per magnetic atom, are from rougher runs with fewer k-points, on the structure relaxed from parallel spins. With the two compared states relaxed and with the full k-points, this state lies 12.5 meV per magnetic atom below the state whose large Cu and Mn spins are parallel. The list leaves out further states, from +3.9 up. The atoms that count as magnetic here are 1/7 of the Cu and all of the Mn.", "The electrons with a U may settle in several states, and this is the lowest that a search found in this cell.", "It is a half-metal, with its gap in the minority spin.", "The crystal comes out as a metal with its U, which suits insulators: a U favours moments, and an order of charges or orbitals that would open a gap can be missed."]}}